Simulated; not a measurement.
{"formula": "CsZn2(BO3)Cl2", "space_group": "R32", "property": "Raman spectrum", "method": {"name": "harmonic modes at Γ, from force constants, Born charges and Raman tensors by perturbation theory in r²SCAN, with Placzek's formula for a powder's areas at 532 nm and 300 K, off resonance", "program": "The DFT code, with our own scripts for the modes, their symmetries and their areas", "known_error": "In our tests on 40 insulators, half of 110 measured Raman lines were met within 1.4%, and nine in ten within 7%; the line of largest area was the one that is measured strongest in 8 of 10 crystals (whose spectra we took from memory), and no efficiency was set against a measured one."}, "notes": ["Strongest means of largest area. Widths aren't calculated, and a narrow line may stand taller.", "Only a few kinds of bond are examined in naming a mode's motion, so it may also stretch others.", "Stability away from Γ wasn't calculated.", "The remaining notes are on the crystal's structure and ground state.", "The gap in r²SCAN is typically 20 to 30% too narrow, by our tests."], "values": {"lines_allowed_by_symmetry": 11, "strongest_line_cm-1": 89, "strongest_line_percent_of_area": 69, "strongest_line_efficiency_1e-9_per_cm_per_sr": 76, "total_efficiency_1e-9_per_cm_per_sr": 110, "lines": [{"frequency_cm-1": 35, "symmetry": "E", "area_percent_of_strongest": null, "kinetic_energy_and_motion": "Cs 39%, Zn 32%, O 16%"}, {"frequency_cm-1": 89, "symmetry": "E", "area_percent_of_strongest": 100, "kinetic_energy_and_motion": "Cl 89%"}, {"frequency_cm-1": 102, "symmetry": "E", "area_percent_of_strongest": 7, "kinetic_energy_and_motion": "Cl 77%, Cs 21%"}, {"frequency_cm-1": 137, "symmetry": "A1", "area_percent_of_strongest": 17, "kinetic_energy_and_motion": "Zn 67%, Cl 33%"}, {"frequency_cm-1": 167, "symmetry": "E", "area_percent_of_strongest": 3, "kinetic_energy_and_motion": "O 57%, Zn 36%"}, {"frequency_cm-1": 218, "symmetry": "E", "area_percent_of_strongest": 2, "kinetic_energy_and_motion": "Zn 71%, O 29%"}, {"frequency_cm-1": 308, "symmetry": "A1", "area_percent_of_strongest": 11, "kinetic_energy_and_motion": "Cl 67%, Zn 33%"}, {"frequency_cm-1": 388, "symmetry": "E", "area_percent_of_strongest": "<1", "kinetic_energy_and_motion": "O 63%, Zn 25%; shifts BO₃ groups"}, {"frequency_cm-1": 690, "symmetry": "E", "area_percent_of_strongest": 2, "kinetic_energy_and_motion": "O 91%; bends BO₃ groups"}, {"frequency_cm-1": 967, "symmetry": "A1", "area_percent_of_strongest": 2, "kinetic_energy_and_motion": "O 100%; stretches B–O symmetrically"}, {"frequency_cm-1": 1256, "symmetry": "E", "area_percent_of_strongest": "<1", "kinetic_energy_and_motion": "B 74%, O 26%; stretches B–O antisymmetrically"}], "optical_modes_by_where_symmetry_allows_them": {"Raman": "3A1", "infrared": "5A2", "Raman and infrared": "8E"}, "mean_electronic_permittivity": 2.42}, "structure": {"cell": {"a": 4.992, "c": 28.923}, "sites": [["Cs", "3a", 0, 0, 0], ["Zn", "6c", 0, 0, 0.1905], ["B", "3b", 0, 0, 0.5], ["O", "9e", 0.2755, 0, 0.5], ["Cl", "6c", 0, 0, 0.2687]], "relaxed_in": "r²SCAN", "starting_structure": "a calculated one from the Open Quantum Materials Database"}, "ground_state": {"method": "r²SCAN", "program": "dft", "energy_above_hull_meV_per_atom": 11, "magnetic_order": "none"}, "notes_on_the_results": {"notes": ["Its lines under 50 cm⁻¹ aren't counted among the strongest, in the shares or in the efficiencies. They lie close to the laser's own line, and their areas go nearly as the inverse square of an unsure frequency. As calculated, and in percent of the strongest line above 50 cm⁻¹, the area is 8 at 35 cm⁻¹.", "Polar modes are given at their transverse frequencies, with only the Raman area that is scattered within about 15 cm⁻¹ of those. Their longitudinal and oblique waves scatter at other frequencies, up to 1313 cm⁻¹, and are left out of the lines, the total and the shares."]}, "run_times": {"this_property": ["r²SCAN DFPT Γ-point phonons, permittivity and Born charges with their ground state (9 atoms, 49 k-points, further k-points of its own for the field's response): 28 s on 16 vCPUs (Intel Xeon).", "r²SCAN DFPT Raman tensors and χ⁽²⁾ with their ground state (9 atoms, 16 k-points, 108-point k-mesh for the density and further k-points of its own for the field's response): 53 s on 16 vCPUs (Intel Xeon).", "Together these used 22 vCPU-minutes."]}}